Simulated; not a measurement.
{"formula": "TiFeRhIn", "space_group": "F-43m", "property": "relaxed structure and formation energy", "method": {"name": "r²SCAN", "program": "dft", "known_error": "On magnetic metals in our tests, it missed measured formation enthalpies by 0.08 eV per atom and volumes by 2% on average. Its competing phases and elements may have used any of our builds. Put on one zero, their energies agreed within 0.13 meV per atom in nine of ten, but about one magnetic run in fifty ended in another state."}, "notes": ["A learned potential took the relaxation's first steps, and DFT finished it. No distortion of lower symmetry was looked for, except any that an order of spins or orbitals brings, so the crystal may be unstable against one.", "The hull is built from a list of measured and predicted phases of these elements, in the same method. Most of those were relaxed by a learned potential and then loosely by DFT, which in a few left the potential's cell as it was.", "In our tests the cohesive energies of 22 transition metals missed by 0.4 eV per atom on average, and a compound carries its elements' errors in proportion.", "The states at the Fermi level are averaged over about 0.1 eV.", "Our list of phases has no other structure of this formula, so none was compared.", "r²SCAN puts the magnetic metals Cr, Fe and Co too low in energy beside many of their compounds, so one that has been made can seem unstable, most of all where that element is among its competing phases. In our tests, the formation energies of CoSb, Co₂P, Zr₂Co, HfCo₂, FeGe, FeSi and Cr₃Si lay about 0.1 to 0.2 eV per atom above measured ones, but those of Pt's alloys with Cr or Fe (CrPt₃, FePt, FePt₃ and Fe₃Pt) lay about as far below.", "r²SCAN can give a metal moments that are too large, or that the real one lacks, and can choose the wrong order."], "caution": "Some of these results are doubtful; see the notes after them.", "values": {"formation_energy_eV_per_atom": -0.377, "energy_above_hull_meV_per_atom": 115, "cohesive_energy_eV_per_atom": 4.67, "band_gap_eV": 0.0, "states_at_fermi_level_per_eV_per_atom": 0.62, "unenhanced_sommerfeld_coefficient_mJ_per_K2_per_mol_of_atoms": 1.45, "density_g_per_cm3": 8.81, "volume_Å3_per_atom": 15.15, "magnetic_order": "antiferromagnetic", "kind_of_order_is_decided_in_this_method": true, "net_moment_μB_per_formula_unit": 0.0, "dimensions_of_bonding": 3, "is_polar": false, "nearest_neighbours_Å": {"Fe–In": 2.7, "Rh–In": 2.7, "Ti–Fe": 2.7}, "neighbours": {"Ti": "4 Fe at 2.70 Å, 4 Rh at 2.70 Å and 6 In at 3.12 Å", "Fe": "4 In at 2.70 Å, 4 Ti at 2.70 Å and 6 Rh at 3.12 Å", "Rh": "4 In at 2.70 Å, 4 Ti at 2.70 Å and 6 Fe at 3.12 Å", "In": "4 Fe at 2.70 Å, 4 Rh at 2.70 Å and 6 Ti at 3.12 Å"}, "lowest_mixture_of_other_formulas": [{"formula": "Ti2Rh3In2", "space_group": "R-3m", "share_of_atoms": 0.5, "formation_energy_eV_per_atom": -0.731, "structure_is_from": "Alexandria"}, {"formula": "TiFe2", "space_group": "Fd-3m", "share_of_atoms": 0.321, "formation_energy_eV_per_atom": -0.218, "structure_is_by_analogy": true}, {"formula": "RhIn3", "space_group": "P4_2/mnm", "share_of_atoms": 0.143, "formation_energy_eV_per_atom": -0.392, "structure_is_from": "the Materials Project"}, {"formula": "Fe", "share_of_atoms": 0.036}], "energy_above_that_mixture_meV_per_atom": 115}, "structure": {"cell": {"a": 6.235}, "sites": [["Ti", "4a", 0, 0, 0], ["Fe", "4c", 0.25, 0.25, 0.25], ["Rh", "4d", 0.75, 0.75, 0.75], ["In", "4b", 0.5, 0.5, 0.5]], "relaxed_in": "r²SCAN", "before_relaxation": {"source": "a calculated one from the Open Quantum Materials Database", "space_group": "F-43m", "cell": {"a": 6.196}, "sites": [["Ti", "4a", 0, 0, 0], ["Fe", "4c", 0.25, 0.25, 0.25], ["Rh", "4d", 0.75, 0.75, 0.75], ["In", "4b", 0.5, 0.5, 0.5]]}}, "notes_on_the_results": {"notes": ["The formation energy is relative to ω-Ti (lower in r²SCAN than its usual form), ferromagnetic bcc Fe, fcc Rh and tetragonal In.", "The TiFe₂ in the mixture lies 7 meV per atom below a measured form, which is in space group P6_3/mmc (COD 1539904).", "In its magnetic order, a distortion strains the crystal by up to 0.8%, which is averaged out in the structure that is given."]}, "run_times": {"relaxation_and_ground_state": ["The learned potential PET-OMat, first guess at the structure, which DFT may not use (4 atoms): 8 s on 4 vCPUs (AMD EPYC).", "r²SCAN single point, 5 runs (spin-polarised): from 13 s (4 atoms, 8×8×8 k-mesh, light settings) to 44 s (8 atoms, 256 k-points, light settings) on 4 vCPUs (AMD EPYC), summing to 2.4 min.", "r²SCAN single point (8 atoms, 1,728 k-points, spin-polarised): 43 s on 16 vCPUs (AMD EPYC).", "r²SCAN relaxation (4 atoms, 9×9×9 k-mesh, spin-polarised, 4 steps): 15 s on 4 vCPUs (AMD EPYC).", "r²SCAN relaxation, 2 runs (spin-polarised, 5 steps): 17 s (4 atoms, 15×15×15 k-mesh) and 27 s (16 atoms, 147 k-points) on 16 vCPUs (AMD EPYC).", "r²SCAN single point, 6 runs (light settings): from 5 s (4 atoms, 8×8×8 k-mesh) to 32 s (16 atoms, 128 k-points, spin-polarised) on 4 vCPUs (AMD EPYC), summing to 1.8 min.", "r²SCAN single point (16 atoms, 864 k-points, spin-polarised): 50 s on 16 vCPUs (AMD EPYC).", "r²SCAN relaxation (8 atoms, 294 k-points, spin-polarised, 5 steps): 38 s on 16 vCPUs (AMD EPYC).", "r²SCAN single point with band energies (16 atoms, 864 k-points, bands at 100 k-points, spin-polarised): 74 s on 16 vCPUs (AMD EPYC).", "Together these used 85 vCPU-minutes."]}}